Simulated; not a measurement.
{"formula": "K2ZnCl4", "space_group": "Pna2_1", "property": "relaxed structure and formation energy", "method": {"name": "r²SCAN+rVV10", "program": "dft", "known_error": "On compounds with a large volume per atom in our tests, it missed measured formation enthalpies by 0.06 eV per atom and volumes by 1.7% on average. Its competing phases and elements may have used one too. Put on one zero, their energies agreed within 0.13 meV per atom in nine of ten, but about one magnetic run in fifty ended in another state."}, "notes": ["The hull is built from a list of measured and predicted phases of these elements, in the same method. Most of those were relaxed by a learned potential and then loosely by DFT, which in a few left the potential's cell as it was.", "A label such as K1 counts that element's sites, in the structure's order.", "The formation energy is relative to bcc K, hcp Zn and Cl₂ molecules.", "The gap of a halide in r²SCAN+rVV10 is typically 25 to 35% too narrow, by our tests."], "structure": {"cell": {"a": 8.83, "b": 12.405, "c": 7.012}, "sites": [["K", "4a", 0.0192, 0.1787, 0], ["K", "4a", 0.1156, 0.4304, 0.4989], ["Zn", "4a", 0.2162, 0.0746, 0.4978], ["Cl", "4a", 0.0362, 0.9205, 0.9932], ["Cl", "4a", 0.1766, 0.6534, 0.7417], ["Cl", "4a", 0.1861, 0.4051, 0.9982], ["Cl", "4a", 0.1785, 0.6542, 0.2541]], "relaxed_in": "r²SCAN+rVV10", "before_relaxation": {"source": "a calculated one from the Materials Project", "space_group": "Pna2_1", "cell": {"a": 8.875, "b": 12.574, "c": 7.159}, "sites": [["K", "4a", 0.0173, 0.1805, 0], ["K", "4a", 0.1179, 0.4287, 0.497], ["Zn", "4a", 0.2161, 0.0754, 0.483], ["Cl", "4a", 0.0345, 0.926, 0.9495], ["Cl", "4a", 0.1737, 0.6487, 0.7278], ["Cl", "4a", 0.183, 0.4088, 0.9941], ["Cl", "4a", 0.1916, 0.6629, 0.2329]]}}, "values": {"formation_energy_eV_per_atom": -1.959, "energy_above_hull_meV_per_atom": 8, "cohesive_energy_eV_per_atom": 3.21, "band_gap_eV": 5.13, "gap_is_direct": true, "least_direct_gap_eV": 5.13, "density_g_per_cm3": 2.47, "volume_Å3_per_atom": 27.43, "magnetic_order": "none", "dimensions_of_bonding": 3, "is_polar": false, "nearest_neighbours_Å": {"Zn–Cl": 2.23, "K–Cl": 3.08}, "neighbours": {"K1": "9 Cl (7 at 3.12 to 3.21 and 2 at 3.70 to 3.79 Å) and 1 Zn at 3.77 Å", "K2": "8 Cl at 3.08 to 3.58 Å and 1 Zn at 3.53 Å [2 more Cl at 4.27 to 4.29 Å]", "Zn": "4 Cl (1 at 2.23, 2 at 2.25 and 1 at 2.27 Å) [ZnCl₄ tetrahedron, angles 104 to 114°]", "Cl1": "1 Zn at 2.23 Å and 4 K (2 at 3.08 to 3.21 and 2 at 3.70 to 3.79 Å)", "Cl2 and Cl4": "1 Zn at 2.25 Å and 4 K at 3.19 to 3.32 Å", "Cl3": "1 Zn at 2.27 Å and 5 K at 3.12 to 3.58 Å"}, "lowest_mixture_of_other_formulas": [{"formula": "K3ZnCl5", "space_group": "I4/mcm", "share_of_atoms": 0.643, "formation_energy_eV_per_atom": -2.038, "structure_is_by_analogy": true}, {"formula": "KZnCl3", "space_group": "C2/m", "share_of_atoms": 0.357, "formation_energy_eV_per_atom": -1.798, "structure_is_from": "Alexandria"}], "energy_above_that_mixture_meV_per_atom": -7}, "measured": ["Measured on K2ZnCl4 (Pnma): volume 27.97 Å³/atom (diffraction)."], "notes_on_the_results": {"notes": ["DFT reaches this structure both by itself and after a learned potential has taken the relaxation's first steps. No distortion of lower symmetry was looked for, except any that an order of spins or orbitals brings, so the crystal may be unstable against one.", "The crystal's structure is within 0.1 Å of space group Pnma.", "The crystal lies 8 meV per atom above another structure of this formula, in space group Pna2_1. That structure has a formation energy of −1.967 eV per atom and 27.4 Å³ per atom, and is listed with 84 atoms in its primitive cell. On its own mesh of k-points, that structure's gap is 5.3 eV in r²SCAN+rVV10.", "No moments survive from a start with parallel spins.", "The band gap is direct, at Γ."]}, "run_times": {"relaxation_and_ground_state": ["The learned potential PET-MAD, first guess at the structure, which DFT may not use (28 atoms): 15 s on 4 vCPUs (AMD EPYC).", "r²SCAN+rVV10 single point, 2 runs (28 atoms, 18 k-points, spin-polarised): 21 to 23 s each on 16 vCPUs (AMD EPYC).", "r²SCAN+rVV10 relaxation, 5 runs (28 atoms): from 12 s (18 k-points, 2 steps) to 76 s (18 k-points, 14 steps) on 16 vCPUs (AMD EPYC), summing to 2.7 min.", "r²SCAN+rVV10 single point with band energies, 2 runs (28 atoms, 18 k-points): 16 s (bands at 4 k-points) and 67 s (bands at 44 k-points) on 16 vCPUs.", "Together these used 78 vCPU-minutes."]}}